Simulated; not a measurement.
{"formula": "TlGeBr3", "space_group": "Pnma", "property": "Bader charges", "method": {"name": "r²SCAN+rVV10, with Bader's analysis of the density", "program": "our DFT code", "known_error": "In our tests on over 100 crystals, our DFT code's and VASP's mean charges of an element differed by 0.01 e in the median, and by about 0.3 e at most, in perchlorates, where our DFT code's match a calculation with all the electrons."}, "notes": ["A Bader charge is not an oxidation state: in a salt it's usually smaller, and in an alloy it also counts how the atoms share the space.", "Our own script averages the atoms' charges, and gives any maximum of the density on a bond between two like atoms of a non-metal or metalloid to those atoms.", "The values leave out spin–orbit coupling.", "The remaining notes are on the crystal's structure and ground state.", "Without spin–orbit coupling, the gap in r²SCAN+rVV10 of a halide of Tl or Pb is typically about 10% too narrow."], "structure": {"cell": {"a": 9.195, "b": 4.144, "c": 15.565}, "sites": [["Tl", "4c", 0.0875, 0.25, 0.1671], ["Ge", "4c", 0.3426, 0.25, 0.9351], ["Br", "4c", 0.2011, 0.25, 0.7938], ["Br", "4c", 0.3333, 0.25, 0.5018], ["Br", "4c", 0.4739, 0.25, 0.1239]], "relaxed_in": "r²SCAN+rVV10", "starting_structure": "a calculated one from the Materials Project"}, "values": {"mean_charges_e": {"Tl": 0.71, "Ge": 1.0, "Br": -0.57}, "mean_basin_volumes_Å3": {"Tl": 30.0, "Ge": 18.1, "Br": 33.4}}, "ground_state": {"method": "r²SCAN+rVV10", "program": "our DFT code", "energy_above_hull_meV_per_atom": 0, "magnetic_order": "none"}, "run_times": {"this_property": ["Our DFT code, r²SCAN+rVV10 single point with Bader charges (20 atoms, 72 k-points): 35 s on 16 vCPUs (Intel Xeon)."]}}